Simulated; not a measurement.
{"formula": "PdPtZn6", "space_group": "P4/mmm", "property": "orbital make-up of the electronic states", "method": {"name": "r²SCAN, with Löwdin's projections of the states", "program": "our DFT code", "known_error": "In our tests on 61 crystals, our DFT code and VASP agreed within 0.05 eV on a centre and 1 point on a share nine times in ten, but another choice of orbitals often changes a share by 10 to 60% of itself, and typically moves a centre by 0.1 eV, or by 0.3 for an early metal's d and 0.7 for a metal's p."}, "notes": ["Our DFT code projects the states on free atoms' orbitals, made orthogonal by Löwdin's method, and our own script averages over energy, so counts and shares are approximate.", "A shell's centre is the mean energy of the middle 80% of its filled states, over all its element's atoms, and its marks are the means around their 10% and 90% points. Its count includes its share of the bonds, so a formally empty shell has one too.", "In our tests against measurement (in arXiv:1505.05245 and arXiv:2007.11150), r²SCAN put the d states of Zn and Cd 1.6 to 3.2 eV too high.", "Energies are from the Fermi level, and states are counted down to −12 eV, or −17 for Zn 3d. A shell may have gaps between its marks, so its centre is a mean and needn't be a level. Weight in a distant band can pull a mark far out, and the centre too.", "Densities of states are of both spins, and are converged to about 5%, except beside narrow peaks and in dips. Those at the Fermi level are averaged over about 0.1 eV, so beside a steep edge they take in its tail.", "These states are calculated without spin–orbit coupling, which would split Pt 5d."], "caution": "Some of these results are doubtful; see the notes after them.", "structure": {"cell": {"a": 3.834, "c": 7.579}, "sites": [["Pd", "1a", 0, 0, 0], ["Pt", "1b", 0, 0, 0.5], ["Zn", "1c", 0.5, 0.5, 0], ["Zn", "1d", 0.5, 0.5, 0.5], ["Zn", "4i", 0, 0.5, 0.2501]], "relaxed_in": "r²SCAN", "starting_structure": "a calculated one from the Alexandria database"}, "values": {"filled_shells": {"Pd 4d": {"electrons_per_atom": 9.6, "centre_eV": -3.57, "lower_mark_eV": -5.5, "upper_mark_eV": -2.1}, "Pt 5d": {"electrons_per_atom": 9.4, "centre_eV": -3.73, "lower_mark_eV": -6.3, "upper_mark_eV": -2.0}, "Zn 3d": {"electrons_per_atom": 10.0, "centre_eV": -7.83, "lower_mark_eV": -8.5, "upper_mark_eV": -7.2}}, "states_at_the_fermi_level_per_eV_per_atom": 0.27, "mean_states_per_eV_per_atom_in_ranges_from_the_fermi_level": {"−1.5 to 0 eV": 0.33, "−0.3 to 0 eV": 0.29, "0 to 0.3 eV": 0.27, "0 to 1.5 eV": 0.22}, "shares_at_the_fermi_level_percent": {"Pt 5d": 9, "Pd 4d": 7, "Zn 3d": 2, "the rest": 82}, "states_at_the_fermi_level_per_eV_per_atom_of_its_element": {"Pd 4d": 0.15, "Pt 5d": 0.19, "Zn 3d": 0.007}}, "ground_state": {"method": "r²SCAN", "program": "our DFT code", "energy_above_hull_meV_per_atom": 32, "magnetic_order": "none"}, "notes_on_the_results": {"notes": ["Within 1.5 eV of the Fermi level the density of states, per eV and atom and averaged over about 0.1 eV, is highest (0.38) at −1.15 eV. Within 1.5 eV of the Fermi level it is lowest (0.19) at +0.70 eV.", "The rest of the states lies in shells that aren't named, such as most elements' outer s, or in no orbital, as between the atoms. At the Fermi level it is so large that the named shells are a poor description. Most metals' empty p shells aren't projected on, so their neighbours' counts and shares take in part of that weight."]}, "run_times": {"this_property": ["Our DFT code, r²SCAN single point with density of states (8 atoms, 405 k-points, 2,601-point k-mesh for the density of states): 26 s on 4 vCPUs (AMD EPYC)."]}}